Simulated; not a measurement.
{"formula": "CeNi2F8", "space_group": "C2/m", "property": "magnetic ordering temperature, exchange couplings and magnons", "method": {"name": "r²SCAN+U (U = 1 eV on Ce and 2.4 eV on Ni) fit to collinear orders' energies, with a classical Monte Carlo", "program": "The DFT code and UppASD 6.0.2", "known_error": "On oxides and fluorides with a U it was mostly too low, and came within a quarter of the measured ordering temperature for 7 of 9 in our first test but only 1 of 11 in a second, where it gave 0.1 to 2 times the measured one, and it was far too high for a ferromagnetic iodide."}, "notes": ["The couplings are from the energies of collinear orders, with the relaxed crystal held. 20 runs were made, in cells of up to 22 atoms. The k-meshes have 80 to 175 points.", "The Curie–Weiss temperature is much rougher than an ordering temperature, and can have the wrong sign where couplings compete.", "With the same couplings, quantum spins S would have mean-field and Curie–Weiss temperatures (S + 1)/S times as large as these classical ones.", "With a U the couplings and magnons may still be too strong. Classical spins order too low, which can hide that in the temperature.", "The remaining notes are on the crystal's structure and ground state.", "In our tests on five chlorides and bromides, the gap in r²SCAN with a U was up to 1.5 eV too narrow. We have tested no fluoride, whose gap may be several eV too narrow.", "r²SCAN+U can choose the wrong magnetic order, or give one to a crystal that really has none."], "caution": "Some of these results are doubtful; see the notes after them.", "structure": {"cell": {"a": 6.299, "b": 9.621, "c": 3.897, "beta": 101.91}, "sites": [["Ce", "2a", 0, 0, 0], ["Ni", "4h", 0, 0.3402, 0.5], ["F", "4g", 0, 0.2334, 0], ["F", "4i", 0.3737, 0, 0.1794], ["F", "8j", 0.1937, 0.1262, 0.5775]], "relaxed_in": "r²SCAN+U (U = 1 eV on Ce and 2.4 eV on Ni)", "starting_structure": "a calculated one from the Alexandria database"}, "values": {"neel_temperature_K": null}, "ground_state": {"method": "r²SCAN+U", "program": "dft", "energy_above_hull_meV_per_atom": 221, "magnetic_order": "antiferromagnetic"}, "notes_on_the_results": {"notes": ["The fit is too poor for any of the figures below to be given as a value. Such a misfit comes from couplings of more than two spins, from orbitals that are filled differently in different orders, or from longer couplings than could be fitted.", "They are fitted to E = −Σ J e·e over pairs of unit vectors, so a positive J favours parallel spins. There are 7 couplings, out to 6.3 Å, which take in those of longer bonds. Of the couplings, 6 are too small to tell from none, and taken as none. The fit has no separate term for one bond within that reach, at 5.76 Å, so its coupling is either missing or taken in by others. The fit misses the energies by 74 meV per spin, where those energies span 410 meV per spin. The spins are Ni 2.0 μB, by the orders' net moments.", "The chief couplings in meV, each with the first atom's number of such neighbours and how their spins lie: Ni–Ni −35.9 (2 at 4.80 Å, opposed).", "All of one atom's couplings add up to: Ni +71.9 meV. In such a sum each counts as positive where it favours this order. In the model, parallel spins lie 72 meV per spin above this order, with the structure held.", "In the model this order is stable against every small turn, so no spiral, canting or other order lies lower.", "In a classical Monte Carlo (UppASD) it orders at 7.9 K, against 278 K in mean field. Its couplings of over a twentieth of the strongest join the spins only into chains. The Monte Carlo's figure then rests on what little holds the order together, and on the shape of the sample that was simulated, so it isn't given as a value. Whether and where the real crystal orders would also depend on quantum fluctuations and on the anisotropy, which is left out. The Curie–Weiss temperature is −278 K for these classical spins.", "Magnons, by UppASD's linear spin-wave theory without anisotropy: their band is 72 meV wide, and long waves travel at 49 km/s in the fastest direction. The long waves' speed in the slowest direction couldn't be settled."]}, "run_times": {"this_property": ["r²SCAN+U single point, 18 runs (22 atoms, spin-polarised): from 19 s (80 k-points) to 5.7 min (105 k-points) on 16 vCPUs (Intel Xeon), summing to 28 min.", "r²SCAN+U single point, 2 runs (11 atoms, 175 k-points, spin-polarised): 2.0 to 3.1 min each on 4 vCPUs (Intel Xeon).", "UppASD, classical Heisenberg Monte Carlo temperature scan with the model's ground state and spin waves (4 spins and 4 couplings per cell, supercells of some thousands of spins): 23 s on 16 vCPUs (Intel Xeon).", "Together these used 7.9 vCPU-hours."]}}